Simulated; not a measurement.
{"formula": "Cs4PuCl6", "space_group": "Cmce", "property": "Bader charges", "method": {"name": "r²SCAN+U (U = 1 eV on Pu), with Bader's analysis of the density", "program": "our DFT code", "known_error": "In our tests on over 100 crystals, our DFT code's and VASP's mean charges of an element differed by 0.01 e in the median, and by about 0.3 e at most, in perchlorates, where our DFT code's match a calculation with all the electrons."}, "notes": ["A Bader charge is not an oxidation state: in a salt it's usually smaller, and in an alloy it also counts how the atoms share the space.", "Our own script averages the atoms' charges, and gives any maximum of the density on a bond between two like atoms of a non-metal or metalloid to those atoms.", "The values leave out spin–orbit coupling.", "The remaining notes are on the crystal's structure and ground state.", "In our tests, r²SCAN+U put plutonium's dihalides, Pu₂Cl₅ and Pu₂Br₅ 40 to 110 meV per atom below mixtures of the metal and the trihalide. That is doubtful, since a study of the phase diagram of Pu and PuCl₃ found no lower chloride (Los Alamos report LADC-5728).", "An order of f orbitals can distort a crystal far more here than it really does.", "The ground state's two gaps alone don't show whether spin–orbit coupling has inverted the bands.", "With spin–orbit coupling a gap in r²SCAN+U is usually too narrow, unless the bands are inverted, so it needn't be nearer the real one than the gap without.", "r²SCAN+U can choose the wrong magnetic order, or give one to a crystal that really has none."], "caution": "The crystal's structure or ground state is in some doubt; see the notes after the results.", "values": {"mean_charges_e": {"Cs": 0.86, "Pu": 1.55, "Cl": -0.83}, "mean_basin_volumes_Å3": {"Cs": 39.1, "Pu": 23.6, "Cl": 36.9}}, "structure": {"cell": {"a": 13.877, "b": 12.783, "c": 9.57}, "sites": [["Cs", "8e", 0.25, 0.1142, 0.25], ["Cs", "8f", 0, 0.1794, 0.6159], ["Pu", "4a", 0, 0, 0], ["Cl", "8f", 0, 0.0791, 0.2827], ["Cl", "16g", 0.1486, 0.1439, 0.9147]], "relaxed_in": "r²SCAN+U (U = 1 eV on Pu)", "starting_structure": "a calculated one from the Alexandria database"}, "ground_state": {"method": "r²SCAN+U", "program": "our DFT code", "energy_above_hull_meV_per_atom": 5, "magnetic_order": "ferromagnetic", "kind_of_order_is_decided_in_this_method": false}, "notes_on_the_results": {"notes": ["The basins leave out 5% of the cell, where the density is under 0.001 electrons per bohr³.", "The remaining notes are on the crystal's structure and ground state.", "The crystal's relaxation moved far from the starting structure.", "The crystal's relaxation began in space group P4/mnc with 22 atoms in the primitive cell, and didn't keep that symmetry.", "The lowest calculated mixture of competing phases rests on the fitted energy of Pu, with which that metal's compounds can be off by 1 eV for each of its atoms. Alloys and other metal-rich compounds of Pu are left out in r²SCAN+U, and one of them might lower the mixture.", "The ground state's moments on plutonium are the spins alone, without the orbital moments that spin–orbit coupling brings. The real moments on plutonium, and their order, may be quite different, or they may vanish.", "The magnetic order is undecided, since the lowest states are too close to rank with confidence.", "The gap depends on the order: in r²SCAN+U and on the same k-points, another state, with opposed spins and no net moment, has a gap that is 0.06 eV wider."]}, "run_times": {"this_property": ["Our DFT code, r²SCAN+U single point with Bader charges (22 atoms, 64 k-points, spin-polarised): 2.7 min on 16 vCPUs (Intel Xeon)."]}}